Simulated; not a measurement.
{"formula": "ZnMnIn2Br6", "space_group": "P1", "property": "magnetic ground state among collinear orders", "method": {"name": "r²SCAN+U+rVV10 (U = 1.7 eV on Mn)", "program": "dft", "known_error": "On oxides and halides with a U in our tests, it told rightly whether a magnet has a net moment or is an antiferromagnet in 158 of 184, missed measured ordered moments by 0.3 μB on average, and gave an order to 10 of 11 that really have none. Its competing phases and elements may have used any of our builds. Put on one zero, their energies agreed within 0.13 meV per atom in nine of ten, but about one magnetic run in fifty ended in another state."}, "notes": ["The moments are spins alone, and a site's is that within a sphere whose radius is about 0.4 of its atom's shortest bond.", "In our tests on five chlorides and bromides, the gap in r²SCAN with a U was up to 1.5 eV too narrow."], "caution": "Some of these results are doubtful; see the notes after them.", "structure": {"cell": {"a": 6.792, "b": 7.786, "c": 7.793, "alpha": 59.75, "beta": 71.36, "gamma": 70.31}, "sites": [["Zn", "1a", 0, 0, 0], ["Mn", "1a", 0.5059, 0.6986, 0.2939], ["In", "1a", 0.3847, 0.3251, 0.1275], ["In", "1a", 0.8899, 0.8287, 0.6341], ["Br", "1a", 0.3536, 0.3951, 0.4799], ["Br", "1a", 0.3721, 0.9002, 0.49], ["Br", "1a", 0.3878, 0.9064, 0.9522], ["Br", "1a", 0.8504, 0.1855, 0.7059], ["Br", "1a", 0.8749, 0.1803, 0.2016], ["Br", "1a", 0.9068, 0.6636, 0.1851]], "relaxed_in": "r²SCAN+U+rVV10 (U = 1.7 eV on Mn)", "starting_structure": "a calculated one from the Alexandria database"}, "values": {"magnetic_order": "antiferromagnetic", "kind_of_order_is_decided_in_this_method": true, "net_moment_μB_per_formula_unit": 0.0, "site_moments_μB": {"Mn": [4.37, -4.37]}, "list_of_orders": [{"order": "the ground state's order (spins opposed in all of the Mn–Mn pairs at 6.79 Å, none at 7.76 Å and all at 7.79 Å)", "energy_meV_per_magnetic_atom": -0.6}, {"order": "spins opposed in all of the Mn–Mn pairs at 6.79 Å, all at 7.76 Å and all at 7.79 Å", "energy_meV_per_magnetic_atom": -0.5}, {"order": "spins opposed in none of the Mn–Mn pairs at 6.79 Å, none at 7.76 Å and all at 7.79 Å", "energy_meV_per_magnetic_atom": -0.5}, {"order": "spins opposed in all of the Mn–Mn pairs at 6.79 Å, all at 7.76 Å and none at 7.79 Å", "energy_meV_per_magnetic_atom": -0.4}, {"order": "parallel spins", "energy_meV_per_magnetic_atom": 0}]}, "ground_state": {"method": "r²SCAN+U+rVV10", "program": "dft", "energy_above_hull_meV_per_atom": 61}, "notes_on_the_results": {"notes": ["By their coarse meshes of k-points, the list's energies can be several meV off.", "The lowest orders that were compared lie within 1 meV per magnetic atom of each other, so in this method the crystal would order only below about 10 K, if at all, unless other pairs of spins couple more strongly.", "The crystal's relaxation moved far from the starting structure.", "Spins are opposed in all of the Mn–Mn pairs at 6.79 Å and in none at 7.76 Å. The spins form alternating (111) layers, 5.6 Å apart. With its spins parallel, the net moment is 5.00 μB per formula unit, which counts the spin outside the spheres too.", "This is the lowest state found from 12 collinear starts. The list's distances and energies, per Mn, are from rougher runs with fewer k-points, on the structure relaxed from parallel spins. With the full k-points, and relaxed only where that promised a gain, this state lies 0.6 meV per Mn below parallel spins. Relaxing this order promised next to no gain, so its structure is the one to which the parallel start relaxed. The list leaves out further states, from −0.4 up."]}}